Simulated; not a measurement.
{"formula": "Rb4PuO4", "space_group": "C2/m", "property": "a calculation that gave no result", "of": {"calculation": "the spins' linear response", "settings": {"transition": "Néel", "functional": "r2SCAN"}}, "method": {"name": "the spins' linear response, for the crystal as relaxed in r²SCAN+rVV10", "program": "dft"}, "notes": ["The remaining notes are on the crystal's structure and ground state.", "A partly filled 5f shell has several states in r²SCAN, and a calculation can end in one that is up to 0.1 eV per atom above the lowest, with another gap and another ranking of the magnetic orders.", "r²SCAN+rVV10 can give a metal moments that are too large, or that the real one lacks, and can choose the wrong order."], "caution": "The crystal's structure or ground state is in some doubt; see the notes after the results.", "structure": {"cell": {"a": 12.935, "b": 3.607, "c": 11.348, "beta": 109.68}, "sites": [["Rb", "4i", 0.2208, 0, 0.8507], ["Rb", "4i", 0.4279, 0, 0.6848], ["Pu", "2a", 0, 0, 0], ["O", "4i", 0.1195, 0, 0.1625], ["O", "4i", 0.422, 0, 0.0656]], "relaxed_in": "r²SCAN+rVV10", "starting_structure": "a calculated one from the Alexandria database"}, "ground_state": {"method": "r²SCAN+rVV10", "program": "dft", "energy_above_hull_meV_per_atom": 2, "magnetic_order": "antiferromagnetic"}, "notes_on_the_results": {"notes": ["The calculation in r²SCAN gave no ordering temperature. The response couldn't be completed, as happens where a moment dies on the finer mesh or the state is unstable, so there are no values.", "The remaining notes are on the crystal's structure and ground state.", "The ground state's moments on plutonium are the spins alone, without the orbital moments that spin–orbit coupling brings. The real moments on plutonium, and their order, may be quite different, or they may vanish.", "r²SCAN puts the filled 5f levels of plutonium too high and the empty ones too low, which can close a gap. Such salts are usually insulators, so the real crystal may well have a gap."]}, "run_times": {"this_calculation": ["r²SCAN single point (18 atoms, 40 k-points, spin-polarised, light settings): 2.2 min on 16 vCPUs (Intel Xeon).", "r²SCAN single point with exchange couplings, stopped by an error (18 atoms, 225 k-points, spin-polarised): 35 min on 32 vCPUs (Intel Xeon).", "Together these used 19 vCPU-hours."]}}